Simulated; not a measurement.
{"formula": "C15H18O7", "space_group": "P2_1", "property": "band gap", "method": {"name": "HSE06, without phonons or spin–orbit coupling, but for the values that name the coupling", "program": "dft", "known_error": "In our tests on crystals of molecules or rare-gas atoms, HSE06's gap was 2 to 4.6 eV narrower than our G₀W₀'s and 3.8 narrower than one measured band gap, though 0.3 above one edge of absorption."}, "notes": ["Coordinates of k are in the reciprocal axes of the conventional cell."], "values": {"band_gap_eV": 5.03, "gap_type": "indirect, but nearly direct", "valence_top_at": "zone-boundary point k = (0.5, 0, 0)", "conduction_bottom_at": "Γ", "least_direct_gap_eV": 5.05, "least_direct_gap_at": "zone-boundary point k = (0.5, 0, 0)", "band_gap_with_spin_orbit_eV": 5.03}, "structure": {"cell": {"a": 9.707, "b": 7.444, "c": 10.31, "beta": 107.59}, "sites": [["C", "2a", 0.0032, 0, 0.1703], ["C", "2a", 0.0358, 0.6533, 0.3441], ["C", "2a", 0.0793, 0.1446, 0.1582], ["C", "2a", 0.0817, 0.8293, 0.1598], ["C", "2a", 0.1443, 0.1848, 0.5473], ["C", "2a", 0.1529, 0.7493, 0.3037], ["C", "2a", 0.1944, 0.8924, 0.0924], ["C", "2a", 0.2191, 0.0928, 0.132], ["C", "2a", 0.2769, 0.6241, 0.3023], ["C", "2a", 0.2977, 0.7316, 0.7325], ["C", "2a", 0.3253, 0.7717, 0.1191], ["C", "2a", 0.3503, 0.1408, 0.2464], ["C", "2a", 0.3637, 0.2871, 0.0572], ["C", "2a", 0.4259, 0.8401, 0.7207], ["C", "2a", 0.4344, 0.2532, 0.203], ["H", "2a", 0.0116, 0.7262, 0.0986], ["H", "2a", 0.0533, 0.2829, 0.1738], ["H", "2a", 0.0985, 0.5016, 0.8065], ["H", "2a", 0.1198, 0.0513, 0.5035], ["H", "2a", 0.1414, 0.8949, -0.0176], ["H", "2a", 0.1665, 0.2787, 0.4754], ["H", "2a", 0.1979, 0.8569, 0.3762], ["H", "2a", 0.1967, 0.8002, 0.6809], ["H", "2a", 0.2352, 0.178, 0.6405], ["H", "2a", 0.2363, 0.5095, 0.2342], ["H", "2a", 0.2987, 0.5978, 0.689], ["H", "2a", 0.3055, 0.7147, 0.8396], ["H", "2a", 0.2955, 0.6502, 0.0566], ["H", "2a", 0.3677, 0.0911, 0.3488], ["H", "2a", 0.3779, 0.6606, 0.4922], ["H", "2a", 0.4141, 0.8365, 0.0931], ["H", "2a", 0.4236, 0.9746, 0.7636], ["H", "2a", 0.4987, 0.9251, 0.5722], ["O", "2a", 0.0086, 0.0048, 0.6957], ["O", "2a", 0.0195, 0.2567, 0.5782], ["O", "2a", 0.2388, 0.1916, 0.0172], ["O", "2a", 0.3474, 0.5553, 0.4311], ["O", "2a", 0.3805, 0.7204, 0.2587], ["O", "2a", 0.4002, 0.385, 0.9798], ["O", "2a", 0.4148, 0.856, 0.5795]], "relaxed_in": "r²SCAN+rVV10", "starting_structure": "a measured one from the Crystallography Open Database"}, "ground_state": {"method": "r²SCAN+rVV10", "program": "dft", "energy_above_hull_meV_per_atom": 223, "band_gap_eV": 3.99, "magnetic_order": "none"}, "notes_on_the_results": {"notes": ["Spin–orbit coupling doesn't change the gap in r²SCAN on this structure, and so is taken not to change HSE06's.", "The remaining notes are on the crystal's structure and ground state.", "Its volume ends 5% smaller than in the measured structure from which it began. The calculation leaves out thermal and zero-point expansion."]}, "run_times": {"this_property": ["HSE06 single point with band energies (80 atoms, 8 k-points, bands at 5 k-points): 57 s on 32 vCPUs (Intel Xeon).", "r²SCAN single point, 2 runs (80 atoms): 23 s (18 k-points) and 72 s (60 k-points) on 16 vCPUs (Intel Xeon).", "r²SCAN single point with band energies, 2 runs (80 atoms, 18 k-points): 42 s (bands at 51 k-points) and 63 s (bands at 29 k-points) on 16 vCPUs.", "r²SCAN+SOC single point with band energies (80 atoms, 18 k-points, with a search for the band edges over many further k-points): 5.2 min on 16 vCPUs (Intel Xeon).", "Together these used 2.8 vCPU-hours.", "Of these, the runs added for a study of the band edges with spin–orbit coupling (methods run: r²SCAN, r²SCAN+SOC) used 2.3 vCPU-hours.", "A calculation may also rest on runs that weren't added for it."]}}